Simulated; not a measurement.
{"step": "(Cp)* → CHCHCHCHCH*", "abbreviations": {"Cp": "cyclopentadienyl, C5H5"}, "face": "NbSi₂(10-12)", "about": "Part of a network of reactions for the thermal atomic layer deposition of NbSi2 on itself. The slab was cut from the crystal at rev-vdW-DF2's lattice (a = 4.810, c = 6.607 Å), and is 7.6 Å thick, with its lowest 52% of atoms held and Si outermost. In rev-vdW-DF2 it had the lowest surface energy, by only 1 to 3%, of 24 endings of 6 low-index faces that aren't polar, each in its smallest cell, at chemical potentials midway between those of the film's equilibria with its two neighbouring solids. In rev-vdW-DF2's tests of this slab with Cl, CO and an adatom, a finer k-mesh than the energies' moved an energy of adsorption by up to 0.006 eV (0.5%), a wider cell (where the site was the same) by 0.01 eV (1.0%), and more held layers by 0.03 eV (2.5%), where the percentages are of those energies' mean size.", "method": "Plane-wave PAW DFT in our DFT code. rev-vdW-DF2 made the structures and vibrations, from starts that learned potentials proposed, and r²SCAN+rVV10, optB88-vdW and RPBE are single points on those structures. optB88-vdW is close kin to rev-vdW-DF2, so their agreement shows little, and RPBE has no dispersion, so it binds large fragments too weakly. A star marks what is adsorbed. Each fragment is alone in its cell on a clean face, where a film that grows is crowded and rough. Energies are electronic, with no zero-point energy unless they say so. The slab is Nb27Si60, with its lowest 45 atoms held, in a cell of 1.53 nm² by 25 Å, with a dipole correction. Its k-mesh is 2×2 shifted for structures and 3×3 shifted for energies, which are extrapolated from a Gaussian smearing of 0.2 eV. Each energy had a search for lower electronic states. rev-vdW-DF2's also tested for a magnet, and the other methods have spin only where it found one. Wavenumbers are with the slab held still, so by the reduced mass the stretch of a bond to one of its atoms is too low, by up to about half where that atom is much the lighter. Reactants and products are each at their lowest found, and apart, from runs that aren't among those timed here. Atoms count as bonded within 1.22 times the sum of their covalent radii plus 0.1 Å, and hollows of different stacking aren't told apart.", "search": "The learned potential PET-MAD began 18 scans and 40 guesses with the bonds half made, and refined the lowest, which it also tried at 24 other places. Another learned potential climbed from 32 copies of the lowest tops. DFT tried 4 of the lowest paths, and a lower one may exist. Moves between sites and conformers are taken to be faster than the step. One calculator jumped between all these structures, which is the likely cause of any warning on its trajectory's energy.", "known_errors": ["Against 15 barriers of small molecules on Ru, Rh, Ir and NiAl, derived from measurements (three are those of functionals that match molecular beams, one of them RPBE), the mean absolute error was 0.41 eV (46% of the mean size) in rev-vdW-DF2, 0.50 (55%) in r²SCAN+rVV10, 0.35 (39%) in optB88-vdW and 0.16 (18%) in RPBE. On average rev-vdW-DF2 put the 7 from the gas 0.56 eV (77%) too low, the 5 splittings on the surface 0.29 eV (31%) too low and the 3 recombinations 0.28 eV (22%) too high. In rev-vdW-DF2, 29 differences between them of over 0.2 eV (0.87 on average) were 58% off, and 86% had the right sign. So rev-vdW-DF2 missed our pass mark (0.2 eV and 25%, with differences under 50% off and 85% right in sign). RPBE met it. Trends between faces are barely tested. No measured case had a halogen, a precursor or a large ligand, or was on Mo or a silicide.", "A random 162 steps were searched again on PET-MAD alone, about three times as hard and from another seed. In rev-vdW-DF2 its top was over 0.1 eV lower (about 14% of a typical barrier) in 24, and that much higher in 11. Only 10 of the lower ones were converged saddles that lead to the products, and those were at most 0.5 eV lower.", "As a test of the program alone, VASP made r²SCAN+rVV10 single points on the same structures for 1099 steps of smaller fragments without spin. Its barriers differed from our DFT code's by a mean 0.004 eV (0.6% of their mean size), and by at most 0.03."], "outcome": "The top is a saddle that was converged on DFT's forces, with a negative curvature along its mode. DFT relaxations from its two sides gave the structures before and after it. Those could stop at 0.05 eV/Å, so either may be a shelf and no true minimum.", "top_above_the_reactants_eV": {"rev-vdW-DF2": 1.23, "r²SCAN+rVV10": 1.27, "optB88-vdW": 1.32, "RPBE": 1.54, "range": "0.31 eV, 23% of their mean size (0.09 eV without RPBE)"}, "reaction_energy_eV": {"rev-vdW-DF2": -0.32, "r²SCAN+rVV10": -0.26, "optB88-vdW": -0.27, "RPBE": 0.07, "range": "0.39 eV, 170% of their mean size (0.06 eV without RPBE)", "signs": "differ, but only by RPBE's"}, "rates": {"about": "By transition-state theory, at kT/h over the highest in free energy of the top and the two sides, with no tunnelling, diffusion or count of equivalent paths. Where two fragments meet, a constant is per site, and is to be multiplied by both coverages. The adsorbate's atoms vibrate harmonically on a rigid slab, with imaginary modes and those under 50 cm⁻¹ raised to that, which understates the entropy of what is loosely bound.", "°C": [200, 300, 400], "forward": {"rev-vdW-DF2_zero_point_change_to_the_top_eV": -0.09, "rev-vdW-DF2_prefactor_over_the_top_at_300_°C_per_s": "1.8e+12", "log10_rate_constant_per_s": {"rev-vdW-DF2": [0.1, 2.3, 3.8], "r²SCAN+rVV10": [-0.3, 1.9, 3.5], "optB88-vdW": [-0.9, 1.5, 3.1], "RPBE": [-3.2, -0.4, 1.5], "range": [3.3, 2.7, 2.3], "range_without_RPBE": [1.0, 0.8, 0.7]}}, "backward": {"rev-vdW-DF2_zero_point_change_to_the_top_eV": -0.04, "rev-vdW-DF2_prefactor_over_the_top_at_300_°C_per_s": "1.5e+13", "log10_rate_constant_per_s": {"rev-vdW-DF2": [-3.0, -0.2, 1.9], "r²SCAN+rVV10": [-2.8, 0.0, 2.0], "optB88-vdW": [-3.4, -0.5, 1.6], "RPBE": [-2.1, 0.6, 2.5], "range": [1.3, 1.1, 0.9], "range_without_RPBE": [0.6, 0.5, 0.4]}}}, "in_rev-vdW-DF2": {"apart": {"(Cp)*": "C to 1 Nb (×2); C to 1 Si", "CHCHCHCHCH*": "C to 1 Nb and 1 Si (×2); C to 1 Nb (×3)"}, "along_the_path": {"before": {"eV_against_the_top_on_the_structures_mesh": -0.99, "parting_C3–C5_Å": 1.48, "bonded": "C to 1 Nb; C to 1 Nb and 1 Si; C to 1 Si"}, "top": {"eV_against_the_top_on_the_structures_mesh": 0.0, "parting_C3–C5_Å": 2.03, "bonded": "C to 1 Nb (×3); C to 1 Nb and 1 Si (×2)"}, "after": {"eV_against_the_top_on_the_structures_mesh": -1.28, "parting_C3–C5_Å": 2.91, "bonded": "C to 1 Nb (×3); C to 1 Nb and 1 Si (×2)"}}, "at_the_top": {"bonds_to_the_slab_Å": {"C1–Nb(s)": [2.38], "C3–Si(s)": [1.95], "C3–Nb(s)": [2.44], "C5–Si(s)": [1.92], "C5–Nb(s)": [2.45], "C7–Nb(s)": [2.4], "C9–Nb(s)": [2.68]}, "own_bonds_Å": {"C1–C3": 1.42, "C5–C7": 1.45, "C1–C9": 1.42, "C7–C9": 1.45}, "bader_charge_e": -1.48, "bader_charges_e": {"C1": -0.13, "C3": -0.65, "C5": -0.67, "C7": -0.2, "C9": -0.13}, "work_function_eV": {"clean": 4.98, "with_it": 4.32}, "d_band_centre_of_the_bonded_atoms_when_clean_eV": 0.62, "largest_move_of_a_slab_atom_Å": 0.71, "wavenumbers_cm-1": "412i 78 186 215 246 368 417 534 559 579 719 741 773 809 843 895 941 1003 1040 1060 1142 1182 1292 1345 1392 3001 3011 3021 3057 3082", "structure_Å": "C1 0.00 0.00 1.74; H2 0.19 -0.91 2.31; C3 1.02 0.92 1.40; H4 2.00 0.87 1.89; C5 -0.12 2.59 1.27; H6 0.07 3.43 1.95; C7 -1.41 1.93 1.32; H8 -2.21 2.42 1.88; C9 -1.31 0.49 1.49; H10 -2.18 -0.07 1.82; Nb(s) 0.20 -0.19 -0.62; Si(s) 1.25 2.23 -0.03; Nb(s) -1.17 2.70 -0.94"}}, "run_times": ["a search for a fragment's poses with the learned potential PET-MAD (97 atoms): 719 s on 16 vCPUs (AMD EPYC).", "a search for a step's saddles with the learned potential PET-MAD (97 atoms): 1,534 s on 16 vCPUs (Intel Xeon).", "rev-vdW-DF2 search for a saddle and its ends in our DFT code, with the learned potential PET-MAD choosing the steps, 2 runs (97 atoms): 553 to 882 s each on 16 vCPUs (AMD EPYC).", "rev-vdW-DF2 relaxation of a slab in our DFT code (87 atoms): 33 s on 16 vCPUs (AMD EPYC).", "rev-vdW-DF2 single point on a slab in our DFT code, with a search for lower electronic states, 3 runs (87 to 97 atoms): 16 to 223 s each on 16 vCPUs (AMD EPYC).", "r²SCAN+rVV10 single point on a slab in our DFT code, with a search for lower electronic states, 2 runs (87 to 97 atoms): 89 to 210 s each on 16 vCPUs (AMD EPYC, Intel Xeon).", "optB88-vdW single point on a slab in our DFT code, with a search for lower electronic states, 2 runs (87 to 97 atoms): 48 to 78 s each on 16 vCPUs (AMD EPYC).", "RPBE single point on a slab in our DFT code, with a search for lower electronic states, 2 runs (87 to 97 atoms): 24 to 43 s each on 16 vCPUs (AMD EPYC).", "searches for saddles and their ends with a learned potential, and not DFT (97 atoms): 21 s on one shared H100.", "rev-vdW-DF2 force constants of an adsorbate by finite differences in our DFT code, 2 runs (97 atoms): 665 to 1,777 s each on 16 vCPUs (Intel Xeon)."]}